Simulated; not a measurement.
{"fragment": "H", "formula": "H", "covered_by": "CH3O*, 12 in the cell, or 7.9 a nm²", "face": "TaSi₂(10-12)", "about": "Part of a network of reactions for the thermal atomic layer deposition of TaSi2 on itself. The slab was cut from the crystal at rev-vdW-DF2's lattice (a = 4.800, c = 6.586 Å), and is 7.6 Å thick, with its lowest 52% of atoms held and Si outermost. In rev-vdW-DF2 it had the lowest surface energy of 24 endings of 6 low-index faces that aren't polar, each in its smallest cell, at chemical potentials midway between those of the film's equilibria with its two neighbouring solids. In rev-vdW-DF2's tests of this slab with Cl, CO and an adatom, a finer k-mesh than the energies' moved an energy of adsorption by up to 0.009 eV (0.6%), a wider cell (where the site was the same) by 0.01 eV (0.7%), and more held layers by 0.06 eV (3.8%), where the percentages are of those energies' mean size.", "method": "Plane-wave PAW DFT in our DFT code. rev-vdW-DF2 made the structures and vibrations, from starts that learned potentials proposed, and r²SCAN+rVV10, optB88-vdW and RPBE are single points on those structures. optB88-vdW is close kin to rev-vdW-DF2, so their agreement shows little. RPBE has no dispersion, so it binds large fragments too weakly, to the slab and to each other. A star marks what is adsorbed. Energies are electronic, with no zero-point energy unless they say so. PET-MAD ran with D3 dispersion. The slab is Ta27Si60, with its lowest 45 atoms held, in a cell of 1.53 nm² by 25 Å, with a dipole correction. Its k-mesh is 2×2 shifted for structures and 3×3 shifted for energies, which are extrapolated from a Gaussian smearing of 0.2 eV. Each energy had a search for lower electronic states. rev-vdW-DF2's also tested for a magnet, and the other methods have spin only where it found one. In a bond or a structure the slab's atoms are marked (s) and the layer's (l), and z is from the slab's highest atom under the layer alone. Atoms count as bonded within 1.22 times the sum of their covalent radii plus 0.1 Å, and hollows of different stacking aren't told apart. Wavenumbers are with the slab held still, so by the reduced mass the stretch of a bond to one of its atoms is too low, by up to about half where that atom is much the lighter. The layer is held still too, so the stretch of a heavy atom's bond to one of its light atoms can be several times too low. The layer's copies are spectators, and whatever the equation names is added to them. Every structure has that same count, which stay whole on the slab but are arranged anew, and its energy is taken against the layer alone, as its own search arranged it, which needn't be the lowest way. What is added can squeeze the spectators into the rest of a small cell, which can cost more than on a wide face at this coverage. Only a metal atom that is added, bare or in a complex, may bond to spectators, and not if one of its ligands is their like. Any other bond to one counts as another species, and so as another step. Whether such a layer would form, or last at a process's temperature, isn't tested here.", "the_layer_alone_in_rev-vdW-DF2": {"copies_by_their_bonds": {"O to 1 Si and 1 Ta": 7, "O to 1 Si": 5}, "it_rebuilds_the_face": "It moves atoms of the slab by up to about 1.5 Å."}, "known_errors": ["Against 9 binding energies of H, O and small molecules on Ru, Rh and Ir, derived from measurements, the mean absolute error was 0.33 eV (29% of the mean size) in rev-vdW-DF2, 0.49 (43%) in r²SCAN+rVV10, 0.33 (29%) in optB88-vdW and 0.29 (25%) in RPBE. In rev-vdW-DF2, all of them were too strong. RPBE's error is mostly that of NH₃ and two alkanes, which it binds too weakly or not at all. In rev-vdW-DF2, 7 differences between them of over 0.2 eV (0.61 on average) were 25% off, and 100% had the right sign. So rev-vdW-DF2 missed our pass mark (0.2 eV and 25%, with differences under 50% off and 85% right in sign). Trends between faces are barely tested. No measured case had a halogen, a precursor or a large ligand, or was on Mo or a compound.", "That check is of clean faces. Among spectators only two values were checked, water's binding among O on Ru and CO's barrier to burning among O on Rh (with 0.44 of a layer, against the measured 0.5), and the mean absolute error was 0.18 eV (20% of the mean size) in rev-vdW-DF2, 0.33 (37%) in r²SCAN+rVV10, 0.18 (21%) in optB88-vdW and 0.27 (30%) in RPBE. These are too few for a pass.", "A lower arrangement may exist. A fragment that is no step's reactant has seldom had such a start.", "Of 161 random states and tops on covered faces, a search twice as long from another seed found one lower by over 0.1 eV for 29 (18%), by 1.12 eV at most, and only a higher one for 25. It found one for 1 of the 2 that had none.", "In 14 random cases with no spin in the narrower cells, VASP's r²SCAN+rVV10 gave the saddles' heights over their two ends within 0.008 eV of this program's on average (1.0% of their mean size), and 0.04 eV at worst."], "search": "The learned potential PET-MAD relaxed 118 starts, and then 64 changes to the lowest. Some were set aside, as a spectator broke up (4 starts); a spectator rose out of contact with the slab (1 start); one of the slab's atoms left its site (1 start); it bonded to a spectator (1 start). Another learned potential relaxed the lowest again. DFT relaxed 4 of the proposed structures.", "reaction": "0.5 H2(g) → H*", "its_energy_eV": {"covered": {"rev-vdW-DF2": -0.35, "r²SCAN+rVV10": -0.47, "optB88-vdW": -0.32, "RPBE": -0.19, "range": "0.28 eV, 84% of their mean size (0.15 eV without RPBE)", "signs": "agree"}, "clean": {"rev-vdW-DF2": -0.36, "r²SCAN+rVV10": -0.46, "optB88-vdW": -0.33, "RPBE": -0.22}}, "rise_from_the_clean_face_eV": {"rev-vdW-DF2": 0.01, "r²SCAN+rVV10": -0.01, "optB88-vdW": 0.01, "RPBE": 0.03, "range": "0.04 eV, of values near zero (0.02 eV without RPBE)", "signs": "too near zero to tell"}, "in_rev-vdW-DF2": {"bonded": "H to 1 Si and 1 Ta", "bonded_on_the_clean_face": "H to 1 Si and 1 Ta", "bonds_to_the_slab_Å": {"H1–Si(s)": [1.73], "H1–Ta(s)": [1.87]}, "bader_charge_e": -0.52, "work_function_eV": {"the_layer_alone": 2.97, "with_it": 2.93}, "wavenumbers_cm-1": "675 1000 1571", "to_the_nearest_spectators_Å": ["H1–O(l) 2.21", "H1–H(l) 2.21", "H1–H(l) 2.49"], "structure_Å": "H1 0.00 0.00 -0.39; Ta(s) -1.29 0.28 -1.71; Si(s) 0.38 -1.63 -0.81; O(l) 0.36 -1.77 0.88; H(l) -1.11 0.02 1.52; H(l) 1.30 1.50 1.12"}, "notes_on_the_results": {"doubts": ["H*, with the layer, moves an atom of the slab by about 1.41 Å, so it doesn't simply lie on the face as that was cut."]}, "run_times": ["a search for a fragment's layers with the learned potential PET-MAD (197 atoms): 11,168 s on 16 vCPUs (AMD EPYC).", "anneals by molecular dynamics, and relaxations with a learned potential, and not DFT (147 atoms): 72 s on one shared H100.", "relaxations with a learned potential, and not DFT, 2 runs (147 to 148 atoms): 1 to 4 s each on one shared H100.", "rev-vdW-DF2 relaxation of a slab in our DFT code, 9 runs (147 to 148 atoms): 308 to 1,207 s each on 16 vCPUs (AMD EPYC, Intel Xeon).", "rev-vdW-DF2 single point on a slab in our DFT code, with a search for lower electronic states, 5 runs (147 to 148 atoms): 45 to 820 s each on 16 vCPUs (AMD EPYC, Intel Xeon).", "a search for a fragment's poses with the learned potential PET-MAD (88 atoms): 62 s on 16 vCPUs (AMD EPYC).", "a search for a fragment's poses among spectators with the learned potential PET-MAD (148 atoms): 1,258 s on 16 vCPUs (AMD EPYC).", "r²SCAN+rVV10 single point on a slab in our DFT code, with a search for lower electronic states, 3 runs (147 to 148 atoms): 237 to 337 s each on 16 vCPUs (AMD EPYC, Intel Xeon).", "optB88-vdW single point on a slab in our DFT code, with a search for lower electronic states, 3 runs (147 to 148 atoms): 75 to 154 s each on 16 vCPUs (AMD EPYC).", "RPBE single point on a slab in our DFT code, with a search for lower electronic states, 3 runs (147 to 148 atoms): 90 to 204 s each on 16 vCPUs (AMD EPYC, Intel Xeon).", "rev-vdW-DF2 force constants of an adsorbate by finite differences in our DFT code (148 atoms): 121 s on 16 vCPUs (AMD EPYC)."]}